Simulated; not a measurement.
{"formula": "PtP2", "space_group": "Pnnm", "property": "Bader charges", "method": {"name": "r²SCAN, with Bader's analysis of the density", "program": "our DFT code", "known_error": "In our tests on over 100 crystals, our DFT code's and VASP's mean charges of an element differed by 0.01 e in the median, and by about 0.3 e at most, in perchlorates, where our DFT code's match a calculation with all the electrons."}, "notes": ["A Bader charge is not an oxidation state: in a salt it's usually smaller, and in an alloy it also counts how the atoms share the space.", "Our own script averages the atoms' charges, and gives any maximum of the density on a bond between two like atoms of a non-metal or metalloid to those atoms.", "The values leave out spin–orbit coupling."], "caution": "The crystal's structure or ground state is in some doubt; see the notes after the results.", "values": {"mean_charges_e": {"Pt": -0.17, "P": 0.09}, "mean_basin_volumes_Å3": {"Pt": 17.7, "P": 15.2}}, "structure": {"cell": {"a": 4.542, "b": 5.733, "c": 3.701}, "sites": [["Pt", "2a", 0, 0, 0], ["P", "4g", 0.1938, 0.386, 0]], "relaxed_in": "r²SCAN", "starting_structure": "a calculated one from the Alexandria database"}, "ground_state": {"method": "r²SCAN", "program": "our DFT code", "energy_above_hull_meV_per_atom": 40, "magnetic_order": "none"}, "notes_on_the_results": {"notes": ["The remaining notes are on the crystal's structure and ground state.", "The crystal lies 40 meV per atom above another structure of this formula, a measured one (COD 9015002) in space group Pa-3.", "In r²SCAN, a gap as narrow as this crystal's is often half the real one, or less."]}, "run_times": {"this_property": ["Our DFT code, r²SCAN single point with Bader charges (6 atoms, 400 k-points): 10 s on 4 vCPUs (AMD EPYC)."]}}